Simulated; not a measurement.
{"formula": "Cs2AgBiBr6", "space_group": "Fm-3m", "property": "the optical frequencies, with the atoms that move in each", "method": {"name": "lattice dynamics at Γ, starting from the crystal as relaxed in B3LYP", "program": "our DFT code", "run_in": "B3LYP", "as_run": ["Our DFT code calculated the vibrations at Γ by perturbation theory in B3LYP, for the relaxed crystal. The force constants come from a coarser k-mesh than usual, and are corrected by the change that r²SCAN shows between the two."], "in_general": "The harmonic frequencies at the zone centre of the primitive cell are calculated in the ground state's own method and magnetic order, for a metal or an insulator. They leave out the longitudinal shift, anharmonicity and the rest of the zone, so they can't show that a crystal is stable. Against 15 or more crystals' measurements, r²SCAN's and HSE06's highest frequency was typically 2 or 3% off, more if soft. Our DFT code gives the force constants, or VASP the forces on displaced atoms, from which our own scripts take them. The scripts impose the crystal's symmetry and the acoustic sum rule, and find the modes.", "caveats": ["An imaginary frequency means that in B3LYP the crystal would distort along that vibration."]}, "notes": ["Our DFT code calculated the vibrations at Γ by perturbation theory in B3LYP, for the relaxed crystal. The force constants come from a coarser k-mesh than usual, and are corrected by the change that r²SCAN shows between the two."], "caution": "Some of these results are doubtful; see the notes after them.", "structure": {"cell": {"a": 11.646}, "sites": [["Cs", "8c", 0.25, 0.25, 0.25], ["Ag", "4a", 0, 0, 0], ["Bi", "4b", 0.5, 0.5, 0.5], ["Br", "24e", 0.2514, 0, 0]], "relaxed_in": "B3LYP", "starting_structure": "a calculated one from the Materials Project"}, "values": {"lowest_optical_vibration_at_Γ_in_cm⁻¹": -20, "highest_vibration_at_Γ_without_the_longitudinal_shift_in_cm⁻¹": 162}, "notes_on_the_results": {"notes": ["Optical vibrations at Γ in cm⁻¹, each with the element that has the largest share of its kinetic energy: 20i (×3, 100% Br), 26 (×3, 75% Cs), 28 (×3, 100% Cs), 37 (×3, 100% Br), 44 (×3, 59% Ag), 65 (×3, 100% Br), 78 (×3, 50% Br), 116 (×2, 100% Br), 118 (×3, 52% Br), 162 (100% Br). In a polar crystal these are the transverse frequencies.", "An imaginary frequency means that in B3LYP the crystal would distort along that vibration. Moving the atoms along the vibration at 20i cm⁻¹ would lower the space group to I4/m, R-3 or C2/m, or further, depending on how its components are combined.", "With an imaginary vibration, no element's frequency in step with its copies is given, nor the root mean square of all."]}, "run_times": {"this_calculation": ["Our DFT code, B3LYP DFPT Γ-point phonons with their ground state (10 atoms, 3×3×3 k-mesh): 4.2 min on 32 vCPUs (AMD EPYC).", "Our DFT code, r²SCAN DFPT Γ-point phonons with their ground state, 2 runs (10 atoms): 52 s (3×3×3 k-mesh) and 3.3 min (4×4×4 k-mesh) on 16 vCPUs (Intel Xeon).", "Together these used 3.4 vCPU-hours."]}}